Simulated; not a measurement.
{"formula": "Na4GeO4", "space_group": "P-1", "property": "point defect", "of": {"defect": "Yb on Na's site", "site": ["Na", "2i", 0.2593, 0.2432, 0.013]}, "method": {"name": "r²SCAN supercell at one k-point, searched from several starting structures in PBEsol, corrected for its size, and set against HSE06's band edges", "program": "VASP 6.6.1, with our DFT code for the band edges and the permittivity, and pydefect 0.10.1 for the correction", "known_error": "Levels of a 4f shell weren't checked against measurement, but in r²SCAN Eu's lay 1.1 and 2.9 eV nearer the valence band, in two crystals, than an empirical model of spectra puts them; formation energies were 0.5 eV off for Schottky and Frenkel pairs, nearly all in halides, and a like calculation of neutral oxygen vacancies was 0.8 eV off."}, "notes": ["The remaining notes are on the crystal's structure and ground state.", "The gap in r²SCAN is typically 20 to 30% too narrow, by our tests."], "caution": "Some of these results are doubtful; see the notes after them.", "structure": {"cell": {"a": 5.664, "b": 5.673, "c": 8.563, "alpha": 81.3, "beta": 71.41, "gamma": 68.08}, "sites": [["Na", "2i", 0.0197, 0.2661, 0.4353], ["Na", "2i", 0.1065, 0.7288, 0.1792], ["Na", "2i", 0.2593, 0.2432, 0.013], ["Na", "2i", 0.4483, 0.2399, 0.6038], ["Ge", "2i", 0.343, 0.721, 0.755], ["O", "2i", 0.1401, 0.5305, 0.8047], ["O", "2i", 0.2042, 0.9741, 0.6239], ["O", "2i", 0.3373, 0.4702, 0.3613], ["O", "2i", 0.3518, 0.846, 0.9273]], "relaxed_in": "r²SCAN", "starting_structure": "a calculated one from the Materials Project"}, "values": {"host_band_gap_eV": 4.66, "stable_charges": [2, 1, 0], "further_charges_may_be_stable": true, "transition_levels": [{"charges": "+2/+1", "above_valence_band_eV": 2.07, "below_conduction_band_eV": 2.59}, {"charges": "+1/0", "above_valence_band_eV": null, "below_conduction_band_eV": null}], "formation_energy_with_fermi_level_at_valence_band_top_eV": {"+2": -4.01, "+1": -1.94, "0": null}, "formation_energy_with_fermi_level_in_mid_gap_eV": 0.39, "growth_for_these_energies": {"favours_the_defect": "most", "chemical_potentials_from_elements_at_0_K_eV": {"Yb": -3.27, "Na": -0.42}, "in_equilibrium_with": ["elemental Ge", "solid NaYbO₂ (structure by analogy)"]}, "unpaired_electrons": {"+2": 1, "+1": 0}, "capture_of_a_carrier": {"charge_before": 2, "captures": "electron", "zero_phonon_line_eV": 2.59, "relaxation_energy_eV": 0.87, "mean_phonon_energy_meV": 69, "huang_rhys_factor": 12.6, "classical_barrier_to_nonradiative_capture_eV": 0.85, "emission_peak_if_radiative_eV": 1.72, "emission_width_at_300_K_eV": 0.62}}, "ground_state": {"method": "r²SCAN", "program": "our DFT code", "energy_above_hull_meV_per_atom": 0, "magnetic_order": "none"}, "notes_on_the_results": {"notes": ["Charges from +2 to −1 were calculated, in a supercell of 72 atoms whose images lie 10.6 Å apart. There, at one mean-value k-point, away from Γ, VASP relaxed twelve defect structures with PBEsol, and then, with r²SCAN, the best at each charge that the defect held. A relaxation stops, often at its first step in the second functional, once it is predicted to gain under 4 meV more in the first or 8 meV in the second, and that gain is counted. One that runs out of steps may have up to 50 meV left. The size correction (after Kumagai and Oba) uses a static permittivity of 5.8 to 7.2 by axis. Of three sites it is on the one that is lowest at a charge of +1, by 0.01 and 0.26 eV in PBEsol. Its other charges were started only there, and on another site its levels may differ. Of the four sites that Na has, only three were calculated.", "Aligned by the mean electrostatic potential, HSE06's valence-band top lies 0.80 eV below r²SCAN's, and its conduction-band bottom 0.26 eV above r²SCAN's, whose gap is 3.60 eV with the supercell's settings. Unless it is said below, a deep level stays put while those edges move, so its depth changes by that edge's shift.", "The level (+1/0) isn't settled: at a charge of 0, not every starting structure settled in the search for a distortion that traps its electron. It isn't known whether the defect can turn negative.", "At a charge of +1, it has 4 O at 2.22 to 2.25 Å, where Na had 4 O at 2.27 to 2.32 Å. At a charge of +2, with one unpaired electron and 93% of the atoms' spin on one Yb, it has 4 O at 2.11 to 2.14 Å, where Na had 4 O at 2.27 to 2.32 Å.", "At a charge of +2 the defect can capture an electron from the conduction-band bottom, which frees 2.59 eV. The atoms then move, by 1.5 amu^½ Å in mass-weighted distance, and give 0.87 eV to phonons, so the emission peaks at 1.72 eV. Of that relaxation, 0.47 eV is the correction for the cell's size, mostly for the ions' polarisation beyond it. The motion and its forces are only those within the cell. By the forces that set off that motion, the phonons' mean energy is 69 meV, and so the Huang–Rhys factor is 13. That makes the band 0.58 eV wide at half its height in the cold, and 0.62 eV at 300 K. The two states' parabolas cross 0.85 eV up, which is the classical barrier to capture without light. Any error in HSE06's gap passes into these energies. Stiff modes rule the phonons' mean energy, so the Huang–Rhys factor is a lower bound. This isn't the light of a transition within Yb's own d or f shells, which wasn't calculated. In our tests in GaN, this method's emission peaks were 0.15 to 0.9 eV too low.", "At a charge of +2 at least one starting structure didn't settle, or rearranged the whole cell, and is left out. Where Yb has a partly filled d or f shell, its levels are less sure, since r²SCAN misplaces such a shell. Spin–orbit coupling is left out, though it is strong in the f shell of Yb.", "These further numbers aren't settled. A state at a charge of 0 isn't counted, since some of the charge is in a band. If it is counted, then by r²SCAN's own states, at +2, +1, 0 and −1, (+1/0) lies 0.09 eV inside the conduction band. A carrier in a wide orbital is counted from its band edge there, and moves with it from r²SCAN to HSE06. The energy of so spread an electron depends on the cell. At its one k-point, the perfect crystal's lowest empty level lies 0.53 eV above the conduction-band bottom.", "These numbers aren't settled, and are only for information. With the Fermi level at the valence-band top, the formation energy came out at 2.57 eV or less at a charge of 0. A bound isn't a run's energy, but that of the next charge with a weakly bound carrier added.", "With the Fermi level at the valence-band top, the formation energy is 7.59 eV at a charge of −1. By these runs that charge is never stable, and in a larger cell the defect may not keep it.", "O₂ is taken as no richer than at 1000 K and 1 bar, and all else is at 0 K. With the Fermi level less than 2.00 eV above the valence-band top its energy is below zero, so it would form until it had pushed the Fermi level back.", "Only the nearest neighbours are listed, so longer bonds may be left out. HSE06 often makes so wide a gap too narrow, by a few tenths of an eV or, in the widest, by over 2 eV, so levels may lie further from one edge or both than is given, and one just inside the true gap may be missed. The edges' error also passes into the formation energies of charged states, and of those with a shallow or localised carrier."]}, "run_times": {"this_property": ["Our DFT code, r²SCAN single point (18 atoms, 48 k-points): 15 s on 4 vCPUs (AMD EPYC).", "Our DFT code, HSE06 single point with band energies (18 atoms, 24 k-points, bands at 2 k-points): 78 s on 16 vCPUs (AMD EPYC).", "Our DFT code, r²SCAN single point with band energies (18 atoms, 75 k-points, bands at 4 k-points): 7 s on 16 vCPUs (AMD EPYC).", "Our DFT code, r²SCAN DFPT Γ-point phonons, permittivity and Born charges with their ground state (18 atoms, 48 k-points, further k-points of its own for the field's response): 52 s on 16 vCPUs (AMD EPYC).", "pydefect, finite-size charge corrections, 16 runs: 2 to 3 s each on 4 vCPUs, summing to 36 s.", "Its runs, timed or not, include those on the perfect crystal, and any on an element, but not those behind its hull of competing phases."]}}